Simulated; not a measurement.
{"formula": "CeZnPO", "space_group": "R-3m", "property": "altermagnetism and spin splitting", "method": {"name": "r²SCAN", "program": "dft", "known_error": "Its classing of a given order agreed with a second analysis for all 137 antiferromagnets in our tests, so it is as sure as the calculated order and structure."}, "notes": ["In the calculated order, spins are opposed in all of the Ce–Ce pairs at 3.79 Å and in none at 3.99 Å. The real crystal's pattern can be another.", "The remaining notes are on the crystal's structure and ground state.", "r²SCAN leaves the 4f electron of trivalent Ce at the Fermi level, which can make an insulator a metal. A partly filled 4f shell has several states in r²SCAN, and a calculation can end in one that is up to 0.1 eV per atom above the lowest.", "Beside the open 4f shell of trivalent Ce, Eu or Yb, the gap in r²SCAN usually opens at the 4f levels, and was 4 to 8 times too narrow in our tests on five oxides.", "r²SCAN can choose the wrong magnetic order, or give one to a crystal that really has none."], "values": {"is_altermagnet": false, "largest_spin_moment_within_a_sphere_μB": 0.9}, "structure": {"cell": {"a": 3.99, "c": 31.245}, "sites": [["Ce", "6c", 0, 0, 0.1185], ["Zn", "6c", 0, 0, 0.304], ["P", "6c", 0, 0, 0.3849], ["O", "6c", 0, 0, 0.1949]], "relaxed_in": "r²SCAN", "starting_structure": "a calculated one from the Materials Project"}, "ground_state": {"method": "r²SCAN", "program": "dft", "energy_above_hull_meV_per_atom": 0, "magnetic_order": "antiferromagnetic"}, "notes_on_the_results": {"notes": ["It isn't an altermagnet, since a translation takes one spin's atoms to the other's, which makes the two spins' bands the same at every k-point. None of the orders that were searched is one."]}}